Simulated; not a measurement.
{"formula": "Na2UO4", "space_group": "Cmmm", "property": "elastic stiffness", "method": {"name": "r²SCAN, from the stresses under strains of about 1% with the atoms relaxed, at 0 K", "program": "dft", "known_error": "In our tests of r²SCAN on semiconductors and insulators without moments, the bulk modulus was typically 6% from the measured one (167 crystals), and the shear modulus 4%, mostly too high (57)."}, "notes": ["The constants are the independent ones, in Voigt's notation, with x along a and y in the plane of a and b.", "The first three moduli are a polycrystal's, as Hill's means of Reuss's and Voigt's bounds, and they give the sound speeds and the Debye temperature. The hydrostatic bulk modulus is a single crystal's, in the limit of zero pressure. The minimum conductivity is Cahill's estimate of what vibrations alone would carry in the same solid fully disordered, at high temperature, and isn't the crystal's.", "An elastically stable crystal can still have unstable vibrations.", "The values leave out spin–orbit coupling.", "The remaining notes are on the crystal's structure and ground state.", "Where empty 5f levels set the gap, that in r²SCAN can be far narrower than a hybrid functional's, and we haven't tested it against measurement.", "With spin–orbit coupling a gap in r²SCAN is usually too narrow, so it needn't be nearer the real one than the gap without."], "caution": "Some of these results are doubtful; see the notes after them.", "structure": {"cell": {"a": 6.679, "b": 9.696, "c": 3.491}, "sites": [["Na", "4e", 0.25, 0.25, 0], ["U", "2c", 0.5, 0, 0.5], ["O", "4g", 0.306, 0, 0], ["O", "4j", 0, 0.3004, 0.5]], "relaxed_in": "r²SCAN", "starting_structure": "a calculated one from the Materials Project"}, "values": {"bulk_modulus_GPa": 44.4, "shear_modulus_GPa": 27.9, "young_modulus_GPa": 69.2, "poisson_ratio": 0.24, "elastically_stable": true, "elastic_constants_GPa": {"C11": 37.9, "C12": 25.0, "C13": 11.5, "C22": 67.2, "C23": 36.3, "C33": 247, "C44": 35.8, "C55": 16.7, "C66": 24.6}, "density_g_per_cm3": 5.11, "hydrostatic_bulk_modulus_GPa": 33.6, "bulk_modulus_bounds_GPa": [33.6, 55.3], "shear_modulus_bounds_GPa": [21.8, 34.0], "universal_anisotropy_index": 3.5, "bulk_over_shear_modulus": 1.59, "young_moduli_along_x_y_z_GPa": [28.6, 47.3, 227], "linear_compressibilities_along_x_y_z_per_TPa": [22.1, 5.46, 2.22], "longitudinal_sound_speed_km_per_s": 4.0, "transverse_sound_speed_km_per_s": 2.34, "mean_sound_speed_km_per_s": 2.59, "debye_temperature_K": 305, "minimum_lattice_thermal_conductivity_W_per_m_K": 0.76}, "measured": ["Measured: density 5.71 g/cm³ (orthorhombic)."], "ground_state": {"method": "r²SCAN", "program": "dft", "energy_above_hull_meV_per_atom": 56, "magnetic_order": "none"}, "notes_on_the_results": {"notes": ["The crystal is so anisotropic that its polycrystal's moduli are only a rough guide.", "The remaining notes are on the crystal's structure and ground state.", "The crystal lies 56 meV per atom above another structure of this formula, one from the Materials Project in space group Pbam."]}, "run_times": {"this_property": ["r²SCAN relaxation in a fixed cell for the elastic constants, 7 runs (7 atoms, 150 k-points): from 8 s to 23 s (both of those: 4 steps) on 4 vCPUs, summing to 85 s."]}}